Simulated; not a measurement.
{"material": "amorphous Y₀.₇Sm₀.₃O₁.₅ on GaAs", "family": "amorphous insulators on silicon, germanium and other cubic channels", "design": {"channel": "GaAs", "host": "Y", "guest": "Sm", "share": 0.3, "nitrogen": 0}, "what": "one periodic stack of amorphous Y₀.₇Sm₀.₃O₁.₅ and GaAs(001), with two interfaces", "formula": "Ga48Sm15Y35As40O87", "method": "A stack is periodic, with two abrupt interfaces on GaAs(001), and has no native oxide, interlayer, hydrogen or fixed charge. Both of the channel's faces end in Ga. The insulator has just enough extra anions to take the electrons of the faces' cut bonds. The insulator was melted and quenched between the faces by the learned potential PET-MAD, with every mass set to 25 u, under restraints that keep the channel whole, its back bonds free of anions, the anions apart and the film unpolarised. Then r²SCAN relaxed it for up to about eight steps at one k-point, with the channel's inner planes held, and lined up the two sides by the potentials at their atoms. The insulator's edges are medians over 6 cells of the glass alone, which PET-MAD quenched and r²SCAN relaxed. They are from PBE0 with 1/ε∞ of exact exchange, in one snapshot of PET-MAD's zero-point and 300 K vibrations. The channel's edges are HSE06's at r²SCAN's lattice, with the valence edge raised as spin–orbit coupling raises r²SCAN's. The code is our DFT code, but for the channel's lattice and spin–orbit shift and the glass's ε∞, which are VASP's.", "check_against_measurements": {"summary": "This method failed its check, against internal photoemission from one group on 12 channels and photoemission from seven groups on silicon. Between channels, a change in the insulator's conduction edge over the channel's valence edge was 0.68 eV off (root mean square), where 0.5 was allowed and predicting no change gives 0.70. A change of insulator was 0.69 eV off for electrons, against 0.64, and 0.87 for holes, against 0.92. Without silica, both were about twice as far off as predicting no change. Against internal photoemission, the conduction edges of insulators other than silica lay 0.5 eV too low on silicon, on average, and 0.5 eV too high on germanium. Barriers for holes were 0.7 eV too high on average, and Al₂O₃'s and HfO₂'s on silicon 0.9 to 2.3 eV too high. Nine of the alloy channels weren't compared, SiGe among them. The channel's gap, which the barrier for electrons subtracts, is unchecked, as are the density, the permittivity and the bonds.", "properties": {}}, "known_limit": "Where our DFT code holds a lanthanide's 4f shell in the core, it uses pslibrary's PAW files with an added f projector. That projector was set by agreement with VASP, so a repeat in VASP isn't wholly independent.", "caveats": ["The potential feels no long-range field, and it sets where the ions near the interface end up, and so the interface's dipole. Melting eight pairs again in r²SCAN moved their mean barriers by up to 0.7 eV, and the standard errors leave that out.", "A stack has a gap if r²SCAN gives it over 0.3 eV at its one k-point. The others are averaged in, and the mean is unsound if they are the majority.", "The learned potential treated Sm as Y. DFT has Sm with its 4f shell in the core, so the edges leave out any 4f levels.", "By our own rule, a cell is partly crystallised if its cations' strongest Bragg peak is over half a perfect crystal's. Glassy ones have 0.15 to 0.4 of it, and some lie between.", "The hybrid's gaps of these glasses can miss those of real films by about 2 eV either way. Silica's is 9.9 eV against a measured 8.9 (Afanas'ev and Stesmans, 2000)."], "this_stack": {"electron_barrier_ev": 1.86, "hole_barrier_ev": 2.485, "r2scan_gap_at_one_k_point_ev": 1.642}, "mean_of_all_stacks": {"electron_barrier_ev": 1.853, "hole_barrier_ev": 2.492, "percent_with_a_gap": 100.0}, "partly_crystallised": false, "strongest_bragg_peak_of_the_cations": 0.268, "mean_atom_of_the_channel_faces": {"bonds_to_insulator_anions": 2.0, "bonds_to_insulator_cations": 0.0, "bonds_along_the_face": 0.0, "share_with_under_four_bonds": 0.062}, "largest_force_left_ev_angstrom": 0.234, "quench_ps": 13.8, "structure_from_learned_potential": {"lattice_angstrom": [[11.336, 0.0, 0.0], [0.0, 11.336, 0.0], [0.0, 0.0, 33.276]], "sites_fractional": [["Ga", 0.0065, 0.9699, 0.4405], ["Ga", 0.2791, 0.289, 0.4285], ["Ga", 0.9808, 0.4834, 0.4251], ["Ga", 0.2784, 0.7616, 0.4255], ["Ga", 0.4857, 0.976, 0.4342], ["Ga", 0.7778, 0.249, 0.4153], ["Ga", 0.5128, 0.4833, 0.4279], ["Ga", 0.7477, 0.7869, 0.428], ["As", 0.1293, 0.3825, 0.3828], ["As", 0.3774, 0.1269, 0.3909], ["As", 0.1326, 0.8781, 0.3864], ["As", 0.3968, 0.6262, 0.3845], ["As", 0.6294, 0.3669, 0.381], ["As", 0.8989, 0.1095, 0.3819], ["As", 0.6224, 0.8919, 0.3826], ["As", 0.8687, 0.6352, 0.3885], ["Ga", 0.0046, 0.251, 0.3404], ["Ga", 0.251, 0.006, 0.343], ["Ga", 0.0041, 0.754, 0.3428], ["Ga", 0.2589, 0.5085, 0.3417], ["Ga", 0.498, 0.2454, 0.3413], ["Ga", 0.7568, 0.008, 0.34], ["Ga", 0.5061, 0.7546, 0.3405], ["Ga", 0.7506, 0.5016, 0.3414], ["As", 0.125, 0.125, 0.2981], ["As", 0.375, 0.375, 0.2981], ["As", 0.125, 0.625, 0.2981], ["As", 0.375, 0.875, 0.2981], ["As", 0.625, 0.125, 0.2981], ["As", 0.875, 0.375, 0.2981], ["As", 0.625, 0.625, 0.2981], ["As", 0.875, 0.875, 0.2981], ["Ga", 0.0, 0.0, 0.2555], ["Ga", 0.25, 0.25, 0.2555], ["Ga", 0.0, 0.5, 0.2555], ["Ga", 0.25, 0.75, 0.2555], ["Ga", 0.5, 0.0, 0.2555], ["Ga", 0.75, 0.25, 0.2555], ["Ga", 0.5, 0.5, 0.2555], ["Ga", 0.75, 0.75, 0.2555], ["As", 0.125, 0.375, 0.2129], ["As", 0.375, 0.125, 0.2129], ["As", 0.125, 0.875, 0.2129], ["As", 0.375, 0.625, 0.2129], ["As", 0.625, 0.375, 0.2129], ["As", 0.875, 0.125, 0.2129], ["As", 0.625, 0.875, 0.2129], ["As", 0.875, 0.625, 0.2129], ["Ga", 0.0, 0.25, 0.1703], ["Ga", 0.25, 0.0, 0.1703], ["Ga", 0.0, 0.75, 0.1703], ["Ga", 0.25, 0.5, 0.1703], ["Ga", 0.5, 0.25, 0.1703], ["Ga", 0.75, 0.0, 0.1703], ["Ga", 0.5, 0.75, 0.1703], ["Ga", 0.75, 0.5, 0.1703], ["As", 0.125, 0.125, 0.1278], ["As", 0.375, 0.375, 0.1278], ["As", 0.125, 0.625, 0.1278], ["As", 0.375, 0.875, 0.1278], ["As", 0.625, 0.125, 0.1278], ["As", 0.875, 0.375, 0.1278], ["As", 0.625, 0.625, 0.1278], ["As", 0.875, 0.875, 0.1278], ["Ga", 0.0004, 0.0047, 0.0863], ["Ga", 0.2452, 0.2554, 0.0843], ["Ga", 0.9988, 0.5065, 0.0834], ["Ga", 0.2475, 0.7517, 0.0841], ["Ga", 0.4994, 0.0039, 0.0862], ["Ga", 0.7455, 0.2507, 0.0856], ["Ga", 0.5037, 0.5007, 0.0844], ["Ga", 0.7498, 0.7452, 0.0833], ["As", 0.1393, 0.399, 0.0412], ["As", 0.3754, 0.1275, 0.0444], ["As", 0.1293, 0.8917, 0.043], ["As", 0.3845, 0.6326, 0.0416], ["As", 0.6243, 0.3703, 0.0409], ["As", 0.8803, 0.1371, 0.0427], ["As", 0.6198, 0.8786, 0.0415], ["As", 0.873, 0.6249, 0.0364], ["Ga", 0.998, 0.2873, 0.004], ["Ga", 0.2733, 0.9984, 0.9975], ["Ga", 0.9912, 0.7828, 0.0025], ["Ga", 0.2977, 0.5032, 0.9917], ["Ga", 0.4811, 0.2569, 0.9985], ["Ga", 0.786, 0.9718, 0.0101], ["Ga", 0.4773, 0.7782, 0.9964], ["Ga", 0.7717, 0.4588, 0.9959], ["O", 0.0743, 0.301, 0.8854], ["O", 0.0494, 0.1033, 0.6003], ["O", 0.1819, 0.457, 0.5535], ["O", 0.4971, 0.1446, 0.6008], ["Y", 0.6402, 0.6168, 0.716], ["O", 0.7595, 0.4361, 0.7174], ["Y", 0.6688, 0.3282, 0.5021], ["O", 0.8942, 0.3741, 0.9721], ["O", 0.9943, 0.2708, 0.5418], ["O", 0.7246, 0.6137, 0.7794], ["Sm", 0.3251, 0.4664, 0.7741], ["O", 0.1825, 0.7919, 0.695], ["O", 0.9153, 0.8277, 0.8349], ["O", 0.3908, 0.8504, 0.4532], ["Y", 0.3725, 0.8233, 0.6817], ["Y", 0.4888, 0.7841, 0.5109], ["Y", 0.9085, 0.5062, 0.7542], ["O", 0.3526, 0.6399, 0.5234], ["Y", 0.8662, 0.4635, 0.8912], ["O", 0.5317, 0.9626, 0.6658], ["O", 0.8722, 0.8815, 0.9764], ["O", 0.0726, 0.2028, 0.965], ["Sm", 0.9426, 0.143, 0.7461], ["O", 0.278, 0.3764, 0.7172], ["O", 0.6823, 0.4634, 0.9492], ["Sm", 0.4535, 0.1142, 0.5344], ["O", 0.9731, 0.8318, 0.646], ["Y", 0.9572, 0.1768, 0.9148], ["O", 0.3655, 0.8904, 0.8784], ["O", 0.4773, 0.9259, 0.5581], ["O", 0.6474, 0.9407, 0.7966], ["O", 0.9527, 0.9713, 0.7116], ["Sm", 0.6271, 0.2946, 0.9087], ["O", 0.2689, 0.2781, 0.6336], ["O", 0.7908, 0.4374, 0.535], ["O", 0.5114, 0.4766, 0.7408], ["O", 0.729, 0.1868, 0.4638], ["Y", 0.8079, 0.8968, 0.6727], ["O", 0.962, 0.7113, 0.7613], ["O", 0.983, 0.3298, 0.7661], ["O", 0.0011, 0.3501, 0.6196], ["Y", 0.6146, 0.4681, 0.807], ["Y", 0.2577, 0.1644, 0.7503], ["O", 0.4482, 0.1467, 0.7233], ["O", 0.226, 0.5393, 0.6468], ["Y", 0.3549, 0.8953, 0.8111], ["O", 0.4715, 0.5043, 0.6102], ["O", 0.2751, 0.9877, 0.6478], ["O", 0.913, 0.6669, 0.5288], ["O", 0.5121, 0.2981, 0.5358], ["Sm", 0.8434, 0.4667, 0.6511], ["Y", 0.3125, 0.582, 0.5854], ["Sm", 0.0774, 0.6587, 0.6595], ["O", 0.9427, 0.5036, 0.8331], ["O", 0.6083, 0.2811, 0.7937], ["O", 0.7103, 0.6025, 0.6555], ["O", 0.7478, 0.3324, 0.618], ["Y", 0.7646, 0.0226, 0.498], ["Y", 0.2499, 0.755, 0.9251], ["O", 0.4785, 0.6583, 0.6817], ["O", 0.5171, 0.315, 0.6659], ["O", 0.0992, 0.8945, 0.4818], ["O", 0.6031, 0.6764, 0.552], ["Y", 0.0832, 0.8581, 0.7439], ["Y", 0.9487, 0.8115, 0.9101], ["Sm", 0.0639, 0.0052, 0.5354], ["Sm", 0.9113, 0.79, 0.584], ["Sm", 0.9762, 0.4797, 0.5563], ["O", 0.1086, 0.7418, 0.881], ["O", 0.7249, 0.1302, 0.7409], ["O", 0.2798, 0.0868, 0.9512], ["Sm", 0.0113, 0.2742, 0.4787], ["O", 0.8057, 0.273, 0.8933], ["O", 0.415, 0.8668, 0.7459], ["O", 0.1881, 0.6604, 0.4559], ["O", 0.3629, 0.3566, 0.9761], ["O", 0.0789, 0.7705, 0.9573], ["Sm", 0.1672, 0.2567, 0.5788], ["O", 0.7244, 0.8274, 0.6141], ["O", 0.5396, 0.7274, 0.9503], ["O", 0.9915, 0.0019, 0.8945], ["O", 0.1696, 0.8357, 0.8033], ["O", 0.8771, 0.8648, 0.4515], ["O", 0.2709, 0.5756, 0.9447], ["Sm", 0.4023, 0.4722, 0.6746], ["Y", 0.5658, 0.3323, 0.6005], ["Y", 0.5693, 0.9801, 0.7344], ["O", 0.9533, 0.5993, 0.6097], ["O", 0.8955, 0.0983, 0.8099], ["O", 0.116, 0.8525, 0.5729], ["Y", 0.6455, 0.6188, 0.9159], ["O", 0.3626, 0.0763, 0.8011], ["Y", 0.5791, 0.6855, 0.6171], ["O", 0.3766, 0.4121, 0.4472], ["O", 0.2005, 0.2865, 0.477], ["O", 0.1056, 0.1716, 0.6983], ["O", 0.5762, 0.1483, 0.8667], ["Y", 0.4259, 0.2392, 0.8298], ["O", 0.7094, 0.1283, 0.5511], ["O", 0.5461, 0.181, 0.9547], ["O", 0.7949, 0.0605, 0.6366], ["O", 0.7044, 0.8161, 0.723], ["O", 0.4392, 0.4409, 0.8257], ["O", 0.9649, 0.0871, 0.478], ["O", 0.2606, 0.0903, 0.5506], ["Y", 0.2322, 0.2691, 0.9331], ["Y", 0.7821, 0.7965, 0.7854], ["Y", 0.7267, 0.61, 0.5114], ["O", 0.8296, 0.6518, 0.9085], ["Y", 0.0801, 0.012, 0.656], ["O", 0.6651, 0.7648, 0.4753], ["Sm", 0.0577, 0.6769, 0.8237], ["O", 0.6144, 0.4957, 0.4711], ["O", 0.9979, 0.5127, 0.6942], ["O", 0.8832, 0.9448, 0.5445], ["Y", 0.4309, 0.0493, 0.9117], ["Y", 0.2455, 0.5021, 0.4899], ["O", 0.3557, 0.8713, 0.9746], ["O", 0.6728, 0.4732, 0.8699], ["Y", 0.6139, 0.2879, 0.7246], ["O", 0.3735, 0.7533, 0.6135], ["Sm", 0.635, 0.0015, 0.604], ["Y", 0.0329, 0.9801, 0.8317], ["Y", 0.019, 0.7255, 0.4777], ["Y", 0.2952, 0.9121, 0.5872], ["Y", 0.0838, 0.3649, 0.8211], ["Sm", 0.1295, 0.3562, 0.6736], ["O", 0.164, 0.532, 0.7995], ["O", 0.8775, 0.3621, 0.4392], ["O", 0.1077, 0.0496, 0.7714], ["O", 0.5509, 0.0119, 0.4836], ["O", 0.355, 0.2148, 0.8887], ["Y", 0.7053, 0.1162, 0.8136], ["O", 0.0357, 0.4945, 0.4797], ["Y", 0.8682, 0.1963, 0.5943], ["Y", 0.4033, 0.1453, 0.6577], ["O", 0.2568, 0.2968, 0.7972]]}, "structure_after_r2scan": {"lattice_angstrom": [[11.336, 0.0, 0.0], [0.0, 11.336, 0.0], [0.0, 0.0, 33.276]], "sites_fractional": [["Ga", 0.9997, 0.9459, 0.4422], ["Ga", 0.2647, 0.2746, 0.4268], ["Ga", 0.9848, 0.4759, 0.4229], ["Ga", 0.2702, 0.7511, 0.4264], ["Ga", 0.4798, 0.962, 0.4328], ["Ga", 0.7713, 0.25, 0.4134], ["Ga", 0.4998, 0.4679, 0.4288], ["Ga", 0.7394, 0.7692, 0.4274], ["As", 0.1285, 0.3762, 0.3802], ["As", 0.3729, 0.1179, 0.3903], ["As", 0.1286, 0.8713, 0.387], ["As", 0.3928, 0.6201, 0.3853], ["As", 0.6214, 0.3638, 0.3803], ["As", 0.8943, 0.1065, 0.3821], ["As", 0.6206, 0.8837, 0.3823], ["As", 0.8679, 0.6282, 0.3875], ["Ga", 0.9995, 0.2465, 0.34], ["Ga", 0.2475, 0.0016, 0.343], ["Ga", 0.0004, 0.7507, 0.3429], ["Ga", 0.2571, 0.5062, 0.3414], ["Ga", 0.4925, 0.2398, 0.3411], ["Ga", 0.7536, 0.0047, 0.3402], ["Ga", 0.5023, 0.7494, 0.3408], ["Ga", 0.7479, 0.4983, 0.3415], ["As", 0.125, 0.125, 0.2981], ["As", 0.375, 0.375, 0.2981], ["As", 0.125, 0.625, 0.2981], ["As", 0.375, 0.875, 0.2981], ["As", 0.625, 0.125, 0.2981], ["As", 0.875, 0.375, 0.2981], ["As", 0.625, 0.625, 0.2981], ["As", 0.875, 0.875, 0.2981], ["Ga", 0.0, 0.0, 0.2555], ["Ga", 0.25, 0.25, 0.2555], ["Ga", 0.0, 0.5, 0.2555], ["Ga", 0.25, 0.75, 0.2555], ["Ga", 0.5, 0.0, 0.2555], ["Ga", 0.75, 0.25, 0.2555], ["Ga", 0.5, 0.5, 0.2555], ["Ga", 0.75, 0.75, 0.2555], ["As", 0.125, 0.375, 0.2129], ["As", 0.375, 0.125, 0.2129], ["As", 0.125, 0.875, 0.2129], ["As", 0.375, 0.625, 0.2129], ["As", 0.625, 0.375, 0.2129], ["As", 0.875, 0.125, 0.2129], ["As", 0.625, 0.875, 0.2129], ["As", 0.875, 0.625, 0.2129], ["Ga", 0.0, 0.25, 0.1703], ["Ga", 0.25, 0.0, 0.1703], ["Ga", 0.0, 0.75, 0.1703], ["Ga", 0.25, 0.5, 0.1703], ["Ga", 0.5, 0.25, 0.1703], ["Ga", 0.75, 0.0, 0.1703], ["Ga", 0.5, 0.75, 0.1703], ["Ga", 0.75, 0.5, 0.1703], ["As", 0.125, 0.125, 0.1278], ["As", 0.375, 0.375, 0.1278], ["As", 0.125, 0.625, 0.1278], ["As", 0.375, 0.875, 0.1278], ["As", 0.625, 0.125, 0.1278], ["As", 0.875, 0.375, 0.1278], ["As", 0.625, 0.625, 0.1278], ["As", 0.875, 0.875, 0.1278], ["Ga", 0.9998, 0.0052, 0.0866], ["Ga", 0.2428, 0.2565, 0.0841], ["Ga", 0.9998, 0.5034, 0.0837], ["Ga", 0.2519, 0.7475, 0.0841], ["Ga", 0.4977, 0.0042, 0.0865], ["Ga", 0.7431, 0.2515, 0.0854], ["Ga", 0.5031, 0.5002, 0.0836], ["Ga", 0.7486, 0.7447, 0.0841], ["As", 0.1365, 0.3963, 0.039], ["As", 0.3662, 0.1218, 0.0445], ["As", 0.1278, 0.885, 0.0447], ["As", 0.3834, 0.6273, 0.0388], ["As", 0.6176, 0.3661, 0.0394], ["As", 0.8773, 0.1362, 0.0435], ["As", 0.614, 0.8747, 0.0432], ["As", 0.8671, 0.6165, 0.0388], ["Ga", 0.9906, 0.2835, 0.0031], ["Ga", 0.2641, 0.9876, 0.9983], ["Ga", 0.9886, 0.7697, 0.0079], ["Ga", 0.2934, 0.4969, 0.9877], ["Ga", 0.4697, 0.2498, 0.9987], ["Ga", 0.7803, 0.9688, 0.0141], ["Ga", 0.4785, 0.7765, 0.9947], ["Ga", 0.7657, 0.4582, 0.9951], ["O", 0.0652, 0.2575, 0.8855], ["O", 0.0307, 0.0752, 0.6068], ["O", 0.1674, 0.4316, 0.5544], ["O", 0.4756, 0.1107, 0.6001], ["Y", 0.6113, 0.5908, 0.7178], ["O", 0.7351, 0.4016, 0.7208], ["Y", 0.6492, 0.3009, 0.5056], ["O", 0.8861, 0.3703, 0.971], ["O", 0.9804, 0.2318, 0.5435], ["O", 0.7, 0.588, 0.7802], ["Sm", 0.3012, 0.4407, 0.7813], ["O", 0.1522, 0.7898, 0.6972], ["O", 0.9124, 0.8331, 0.8162], ["O", 0.3835, 0.8413, 0.4544], ["Y", 0.3506, 0.7977, 0.6838], ["Y", 0.4723, 0.7483, 0.5101], ["Y", 0.885, 0.4768, 0.7569], ["O", 0.3363, 0.6152, 0.5257], ["Y", 0.8289, 0.4502, 0.8933], ["O", 0.5022, 0.934, 0.6728], ["O", 0.8679, 0.871, 0.9837], ["O", 0.0556, 0.1888, 0.9652], ["Sm", 0.9218, 0.1151, 0.75], ["O", 0.254, 0.3458, 0.7238], ["O", 0.685, 0.4846, 0.948], ["Sm", 0.4261, 0.0932, 0.5303], ["O", 0.9413, 0.8104, 0.6483], ["Y", 0.925, 0.1677, 0.9174], ["O", 0.3507, 0.8673, 0.8808], ["O", 0.4547, 0.8968, 0.5527], ["O", 0.6305, 0.9094, 0.8007], ["O", 0.9245, 0.9388, 0.7158], ["Sm", 0.5801, 0.2827, 0.906], ["O", 0.2597, 0.259, 0.6411], ["O", 0.7835, 0.4124, 0.5296], ["O", 0.4934, 0.4439, 0.745], ["O", 0.7432, 0.1883, 0.4644], ["Y", 0.7769, 0.8821, 0.6743], ["O", 0.9476, 0.6646, 0.7631], ["O", 0.9834, 0.3078, 0.7609], ["O", 0.9812, 0.3198, 0.6218], ["Y", 0.5986, 0.4383, 0.808], ["Y", 0.2356, 0.1349, 0.7534], ["O", 0.4274, 0.1207, 0.7273], ["O", 0.2027, 0.5178, 0.649], ["Y", 0.3382, 0.8595, 0.8127], ["O", 0.4494, 0.4757, 0.6107], ["O", 0.2608, 0.9594, 0.6472], ["O", 0.8986, 0.6446, 0.5285], ["O", 0.4832, 0.2798, 0.5378], ["Sm", 0.8143, 0.4365, 0.653], ["Y", 0.2906, 0.5561, 0.5877], ["Sm", 0.0502, 0.637, 0.6639], ["O", 0.9097, 0.4647, 0.833], ["O", 0.5943, 0.2479, 0.7987], ["O", 0.6788, 0.5736, 0.6578], ["O", 0.7267, 0.3094, 0.6117], ["Y", 0.7531, 0.0127, 0.4939], ["Y", 0.2311, 0.7601, 0.9253], ["O", 0.4505, 0.6293, 0.6841], ["O", 0.5071, 0.279, 0.668], ["O", 0.0867, 0.8704, 0.4846], ["O", 0.597, 0.6549, 0.5523], ["Y", 0.0521, 0.8304, 0.752], ["Y", 0.9237, 0.8093, 0.9202], ["Sm", 0.0416, 0.9898, 0.5382], ["Sm", 0.8828, 0.7667, 0.5852], ["Sm", 0.9605, 0.4569, 0.558], ["O", 0.0773, 0.7852, 0.881], ["O", 0.7033, 0.0971, 0.7455], ["O", 0.2612, 0.0623, 0.9492], ["Sm", 0.9838, 0.2566, 0.4779], ["O", 0.772, 0.2656, 0.8965], ["O", 0.3992, 0.8293, 0.7492], ["O", 0.184, 0.6448, 0.456], ["O", 0.3555, 0.3484, 0.9717], ["O", 0.0644, 0.7496, 0.9602], ["Sm", 0.1538, 0.2316, 0.5846], ["O", 0.6977, 0.8014, 0.6176], ["O", 0.5586, 0.7588, 0.9486], ["O", 0.9279, 0.9899, 0.8978], ["O", 0.1658, 0.7855, 0.8033], ["O", 0.8653, 0.8462, 0.453], ["O", 0.2739, 0.583, 0.9425], ["Sm", 0.3771, 0.4343, 0.6769], ["Y", 0.5408, 0.3006, 0.6017], ["Y", 0.5445, 0.952, 0.7389], ["O", 0.9263, 0.574, 0.6124], ["O", 0.8867, 0.1058, 0.8178], ["O", 0.0946, 0.8277, 0.5765], ["Y", 0.6333, 0.6302, 0.9125], ["O", 0.342, 0.0405, 0.8021], ["Y", 0.5546, 0.6581, 0.6177], ["O", 0.3624, 0.396, 0.4463], ["O", 0.1815, 0.2661, 0.474], ["O", 0.0923, 0.1294, 0.7022], ["O", 0.5619, 0.1098, 0.8697], ["Y", 0.4095, 0.2008, 0.8304], ["O", 0.6879, 0.1221, 0.5462], ["O", 0.5328, 0.1639, 0.9569], ["O", 0.7657, 0.0415, 0.6361], ["O", 0.6789, 0.7899, 0.7237], ["O", 0.4277, 0.4005, 0.8307], ["O", 0.9504, 0.0611, 0.4784], ["O", 0.2367, 0.0631, 0.5527], ["Y", 0.2171, 0.2419, 0.932], ["Y", 0.759, 0.7712, 0.7831], ["Y", 0.7147, 0.5855, 0.5089], ["O", 0.8182, 0.6565, 0.8984], ["Y", 0.066, 0.9693, 0.6604], ["O", 0.648, 0.7364, 0.472], ["Sm", 0.0293, 0.6537, 0.8302], ["O", 0.5942, 0.47, 0.4736], ["O", 0.9703, 0.4847, 0.6966], ["O", 0.843, 0.9371, 0.549], ["Y", 0.427, 0.0195, 0.9153], ["Y", 0.2326, 0.4795, 0.4902], ["O", 0.3521, 0.8653, 0.9738], ["O", 0.6447, 0.4711, 0.8709], ["Y", 0.5924, 0.2561, 0.7285], ["O", 0.3579, 0.7281, 0.6146], ["Sm", 0.6279, 0.9754, 0.5934], ["Y", 0.0199, 0.9651, 0.8397], ["Y", 0.0103, 0.7012, 0.4783], ["Y", 0.278, 0.8848, 0.5868], ["Y", 0.0538, 0.3278, 0.8235], ["Sm", 0.0987, 0.3235, 0.682], ["O", 0.1431, 0.4985, 0.8142], ["O", 0.8712, 0.3657, 0.4339], ["O", 0.0872, 0.0187, 0.7778], ["O", 0.5494, 0.0161, 0.4791], ["O", 0.3586, 0.1948, 0.892], ["Y", 0.6938, 0.0858, 0.8187], ["O", 0.0296, 0.484, 0.4789], ["Y", 0.8544, 0.1711, 0.595], ["Y", 0.3927, 0.1077, 0.6602], ["O", 0.2352, 0.2629, 0.8022]]}, "definitions": "The barrier for holes is the channel's valence edge less the insulator's, and that for electrons is the insulator's conduction edge less the channel's. By our own rule, the glass's valence edge passes over one filled level for every 20 anions, which in oxides usually puts it 0.2 to 0.7 eV under the highest, and with nitrogen can put it further. Its conduction edge passes over up to as many empty levels that are spread over fewer than ten atoms.", "run_times": ["r²SCAN and HSE06 on the channel's crystal in our DFT code (8 atoms): 46 s on 16 vCPUs (Intel Xeon).", "melt, quench and vibrations of the glass with PET-MAD, 6 runs (100 atoms): 1,070 to 2,047 s each on 4 vCPUs (AMD EPYC, Intel Xeon).", "r²SCAN relaxation of the glass in our DFT code, 6 runs (100 atoms): 304 to 587 s each on 16 vCPUs (AMD EPYC, Intel Xeon).", "levels of the glass in our DFT code, once with HSE06 and twice with dielectric-dependent PBE0, 6 runs (100 atoms): 270 to 549 s each on 16 vCPUs (AMD EPYC, Intel Xeon).", "melt and quench of the insulator on the channel with PET-MAD, 10 runs (225 atoms): 669 to 1,077 s each on 16 vCPUs (AMD EPYC, Intel Xeon).", "r²SCAN relaxation of the stack in our DFT code, 10 runs (225 atoms): 293 to 759 s each on 16 vCPUs (AMD EPYC, Intel Xeon)."]}